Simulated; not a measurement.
{"formula": "Sr3Pd3Cu2", "space_group": "Cmcm", "property": "relaxed structure and formation energy", "method": {"name": "r²SCAN", "program": "dft", "known_error": "On alloys and other crystals with few anions or none in our tests, it missed measured formation enthalpies by 0.05 eV per atom and volumes by 1.5% on average. Its competing phases and elements may have used any of our builds. Put on one zero, their energies agreed within 0.13 meV per atom in nine of ten, but about one magnetic run in fifty ended in another state."}, "notes": ["A learned potential took the relaxation's first steps, and DFT finished it. No distortion of lower symmetry was looked for, except any that an order of spins or orbitals brings, so the crystal may be unstable against one.", "The hull is built from a list of measured and predicted phases of these elements, in the same method. Most of those were relaxed by a learned potential and then loosely by DFT, which in a few left the potential's cell as it was.", "In our tests the cohesive energies of 22 transition metals missed by 0.4 eV per atom on average, and a compound carries its elements' errors in proportion.", "The states at the Fermi level are averaged over about 0.1 eV.", "A label such as Sr1 counts that element's sites, in the structure's order.", "The formation energy is relative to fcc Sr (ferromagnetic in r²SCAN, unlike the real metal; the moments lower that metal by about 8 meV per Sr atom), fcc Pd (ferromagnetic in r²SCAN, unlike the real metal; the moments lower that metal by about 10 meV per Pd atom) and fcc Cu.", "Our list of phases has no other structure of this formula, so none was compared."], "values": {"formation_energy_eV_per_atom": -0.391, "energy_above_hull_meV_per_atom": 64, "cohesive_energy_eV_per_atom": 3.58, "band_gap_eV": 0.0, "states_at_fermi_level_per_eV_per_atom": 0.42, "unenhanced_sommerfeld_coefficient_mJ_per_K2_per_mol_of_atoms": 0.98, "density_g_per_cm3": 6.45, "volume_Å3_per_atom": 22.81, "magnetic_order": "none", "dimensions_of_bonding": 3, "is_polar": false, "nearest_neighbours_Å": {"Pd–Cu": 2.56, "Sr–Pd": 3.09}, "neighbours": {"Sr1": "5 Pd (2 at 3.09, 2 at 3.16 and 1 at 3.32 Å), 4 Cu at 3.34 Å and 6 Sr (2 at 3.81 and 4 at 3.92 Å)", "Sr2": "7 Pd at 3.10 to 3.35 Å, 4 Cu (2 at 3.12, 1 at 3.25 and 1 at 3.28 Å) and 4 Sr (1 at 3.71, 1 at 3.81 and 2 at 3.92 Å)", "Pd1": "2 Cu at 2.62 Å (124° apart) and 7 Sr (2 at 3.09, 4 at 3.27 and 1 at 3.32 Å)", "Pd2": "3 Cu (2 at 2.56 and 1 at 2.77 Å), 1 Pd at 2.88 Å and 6 Sr at 3.10 to 3.35 Å", "Cu": "4 Pd (2 at 2.56, 1 at 2.62 and 1 at 2.77 Å) and 6 Sr at 3.12 to 3.34 Å"}, "shortest_distances_of_other_pairs_Å": {"Cu–Cu": 3.75}, "lowest_mixture_of_other_formulas": [{"formula": "SrPd", "space_group": "Cmcm", "share_of_atoms": 0.643, "formation_energy_eV_per_atom": -0.606, "structure_is_from": "the Materials Project"}, {"formula": "SrCu13", "space_group": "Fm-3c", "share_of_atoms": 0.25, "formation_energy_eV_per_atom": -0.031, "structure_is_by_analogy": true}, {"formula": "Sr2Pd3Cu", "space_group": "R-3m", "share_of_atoms": 0.107, "formation_energy_eV_per_atom": -0.538, "structure_is_by_analogy": true}], "energy_above_that_mixture_meV_per_atom": 64}, "structure": {"cell": {"a": 4.445, "b": 10.929, "c": 15.022}, "sites": [["Sr", "4c", 0, 0.1237, 0.25], ["Sr", "8f", 0, 0.4079, 0.1035], ["Pd", "4c", 0, 0.8197, 0.25], ["Pd", "8f", 0, 0.1201, 0.0394], ["Cu", "8f", 0, 0.2921, 0.5958]], "relaxed_in": "r²SCAN", "before_relaxation": {"source": "a calculated one from the Alexandria database", "space_group": "Cmcm", "cell": {"a": 4.512, "b": 11.006, "c": 15.122}, "sites": [["Sr", "4c", 0, 0.1257, 0.25], ["Sr", "8f", 0, 0.409, 0.1036], ["Pd", "4c", 0, 0.8247, 0.25], ["Pd", "8f", 0, 0.1193, 0.0396], ["Cu", "8f", 0, 0.2904, 0.5958]]}}, "notes_on_the_results": {"notes": ["No lower state came from starting with parallel spins."]}, "run_times": {"relaxation_and_ground_state": ["The learned potential PET-MAD, first guess at the structure, which DFT may not use (16 atoms): 10 s on 4 vCPUs (AMD EPYC).", "r²SCAN single point, 2 runs (16 atoms): 33 s (96 k-points, light settings) and 64 s (30 k-points, spin-polarised) on 4 vCPUs (Intel Xeon).", "r²SCAN single point, 3 runs (16 atoms): from 9 s (96 k-points, spin-polarised, light settings) to 20 s (288 k-points) on 16 vCPUs, summing to 46 s.", "r²SCAN relaxation (16 atoms, 120 k-points, 5 steps): 17 s on 16 vCPUs (Intel Xeon).", "r²SCAN single point with band energies (16 atoms, 180 k-points, bands at 150 k-points): 63 s on 16 vCPUs (Intel Xeon).", "Together these used 41 vCPU-minutes."]}}